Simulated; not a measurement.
{"formula": "ZnGa3Sb4", "space_group": "I-42m", "property": "relaxed structure and formation energy", "method": {"name": "r²SCAN+rVV10", "program": "dft"}, "notes": ["A learned potential took the relaxation's first steps, and DFT finished it. No distortion of lower symmetry was looked for, except any that an order of spins or orbitals brings, so the crystal may be unstable against one.", "The values with spin–orbit coupling rest on a further run, with no atom moved. All the others leave it out.", "The hull is built from a list of measured and predicted phases of these elements, in the same method. Most of those were relaxed by a learned potential and then loosely by DFT, which in a few left the potential's cell as it was.", "The states at the Fermi level are averaged over about 0.1 eV.", "A label such as Ga1 counts that element's sites, in the structure's order.", "The formation energy is relative to hcp Zn, α-Ga and rhombohedral Sb.", "Our list of phases has no other structure of this formula, so none was compared."], "structure": {"cell": {"a": 6.078, "c": 12.158}, "sites": [["Zn", "2a", 0, 0, 0], ["Ga", "2b", 0, 0, 0.5], ["Ga", "4d", 0, 0.5, 0.25], ["Sb", "8i", 0.2477, 0.2477, 0.1236]], "relaxed_in": "r²SCAN+rVV10", "before_relaxation": {"source": "a calculated one from the Alexandria database", "space_group": "I-42m", "cell": {"a": 6.165, "c": 12.438}, "sites": [["Zn", "2a", 0, 0, 0], ["Ga", "2b", 0, 0, 0.5], ["Ga", "4d", 0, 0.5, 0.25], ["Sb", "8i", 0.2476, 0.2476, 0.1237]]}}, "values": {"formation_energy_eV_per_atom": -0.137, "energy_above_hull_meV_per_atom": 32, "cohesive_energy_eV_per_atom": 2.88, "band_gap_eV": 0.0, "states_at_fermi_level_per_eV_per_atom": 0.29, "unenhanced_sommerfeld_coefficient_mJ_per_K2_per_mol_of_atoms": 0.69, "density_g_per_cm3": 5.63, "volume_Å3_per_atom": 28.07, "magnetic_order": "none", "formation_energy_with_spin_orbit_eV_per_atom": -0.141, "band_gap_with_spin_orbit_eV": 0.0, "states_at_fermi_level_with_spin_orbit_per_eV_per_atom": 0.3, "dimensions_of_bonding": 3, "is_polar": false, "nearest_neighbours_Å": {"Zn–Sb": 2.61, "Ga–Sb": 2.64}, "neighbours": {"Zn": "4 Sb at 2.61 Å [tetrahedron]", "Ga1": "4 Sb at 2.64 Å [tetrahedron]", "Ga2": "4 Sb at 2.64 Å [tetrahedron]", "Sb": "1 Zn at 2.61 Å and 3 Ga at 2.64 Å"}, "lowest_mixture_of_other_formulas": [{"formula": "GaSb", "space_group": "F-43m", "share_of_atoms": 0.75, "formation_energy_eV_per_atom": -0.206, "structure_is_from": "the Materials Project"}, {"formula": "ZnSb", "space_group": "Pbca", "share_of_atoms": 0.25, "formation_energy_eV_per_atom": -0.055, "structure_is_from": "the Materials Project"}], "energy_above_that_mixture_meV_per_atom": 32}, "notes_on_the_results": {"notes": ["The relaxed crystal is itself among the listed phases, one from Alexandria.", "No moments survive from a start with parallel spins."], "on_the_method": {"known_error": "On compounds with a large volume per atom in our tests, it missed measured formation enthalpies by 0.06 eV per atom and volumes by 1.7% on average. Its competing phases and elements may have used any of our builds. Put on one zero, their energies agreed within 0.13 meV per atom in nine of ten, but about one magnetic run in fifty ended in another state."}}, "run_times": {"relaxation_and_ground_state": ["The learned potential PET-MAD, first guess at the structure, which DFT may not use (8 atoms): 12 s on 4 vCPUs (Intel Xeon).", "r²SCAN+rVV10 single point, 4 runs (8 atoms): from 10 s (147 k-points, light settings) to 19 s (392 k-points) on 4 vCPUs (AMD EPYC), summing to 58 s.", "r²SCAN+rVV10 relaxation (8 atoms, 200 k-points, 4 steps): 11 s on 16 vCPUs (AMD EPYC).", "r²SCAN+rVV10 single point with band energies (8 atoms, 200 k-points, bands at 112 k-points): 10 s on 16 vCPUs (AMD EPYC).", "r²SCAN+rVV10 single point with density of states (8 atoms, 75 k-points, 600-point k-mesh for the density of states): 17 s on 4 vCPUs (AMD EPYC).", "r²SCAN+rVV10+SOC single point with density of states (8 atoms, 75 k-points, 600-point k-mesh for the density of states): 17 s on 16 vCPUs (AMD EPYC).", "Together these used 16 vCPU-minutes."]}}